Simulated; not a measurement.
{"fragment": "WCl3", "formula": "WCl3", "face": "tetragonal WSi₂(112)", "about": "Part of a network of reactions for the thermal atomic layer deposition of WSi2 on itself. The slab was cut from the crystal at rev-vdW-DF2's lattice (a = 3.226, c = 7.858 Å), and is 8.4 Å thick, with its lowest 57% of atoms held and Si outermost. In rev-vdW-DF2 it had the lowest surface energy of 19 endings of 9 low-index faces that aren't polar, each in its smallest cell, at chemical potentials midway between those of the film's equilibria with its two neighbouring solids. In rev-vdW-DF2's tests of this slab with Cl, CO and an adatom, a finer k-mesh than the energies' moved an energy of adsorption by up to 0.005 eV (0.3%), a wider cell (where the site was the same) by 0.04 eV (2.4%), and more held layers by 0.09 eV (5.5%), where the percentages are of those energies' mean size. Its outer atoms shift off their symmetric places, in patterns that lie within 0.02 eV a cell of one another. The film is taken to be this form of the crystal, though it may grow in another, or be amorphous.", "method": "Plane-wave PAW DFT. rev-vdW-DF2 made the structures and vibrations, from starts that learned potentials proposed, and r²SCAN+rVV10, optB88-vdW and RPBE are single points on those structures. optB88-vdW is close kin to rev-vdW-DF2, so their agreement shows little, and RPBE has no dispersion, so it binds large fragments too weakly. A star marks what is adsorbed. Each fragment is alone in its cell on a clean face, where a film that grows is crowded and rough. Energies are electronic, with no zero-point energy unless they say so. The slab is W24Si60, with its lowest 48 atoms held, in a cell of 1.24 nm² by 25 Å, with a dipole correction. Its k-mesh is 2×2 shifted for structures and 3×3 for energies, which are extrapolated from a Gaussian smearing of 0.2 eV. Each energy had a search for lower electronic states. rev-vdW-DF2's also tested for a magnet, and the other methods have spin only where it found one. Free molecules and solids were relaxed in rev-vdW-DF2 too, in cells and meshes of their own, and each method has one cutoff for them and the slab. Atoms count as bonded within 1.22 times the sum of their covalent radii plus 0.1 Å, and hollows of different stacking aren't told apart. Wavenumbers are with the slab held still, so by the reduced mass the stretch of a bond to one of its atoms is too low, by up to about half where that atom is much the lighter.", "search": "The learned potential PET-MAD relaxed 112 starts, which were made by docking it at random sites. It then tried 64 changes to the lowest. Another learned potential relaxed 144 more starts. DFT relaxed 2 of the proposed structures.", "known_errors": ["Against 9 binding energies of H, O and small molecules on Ru, Rh and Ir, derived from measurements, the mean absolute error was 0.33 eV (29% of the mean size) in rev-vdW-DF2, 0.49 (43%) in r²SCAN+rVV10, 0.33 (29%) in optB88-vdW and 0.29 (25%) in RPBE. In rev-vdW-DF2, all of them were too strong. RPBE's error is mostly that of NH₃ and two alkanes, which it binds too weakly or not at all. In rev-vdW-DF2, 7 differences between them of over 0.2 eV (0.61 on average) were 25% off, and 100% had the right sign. So rev-vdW-DF2 missed our pass mark (0.2 eV and 25%, with differences under 50% off and 85% right in sign). Trends between faces are barely tested. No measured case had a halogen, a precursor or a large ligand, or was on Mo or a compound.", "In all 26 whole reactions that were checked against tabulated enthalpies (of metal halides, carbonyls and RuO₄), all four methods put the way from the gaseous precursor to the film too far uphill, by a mean 1.6 to 1.9 eV a molecule (47% to 57% of the mean size). Their spread doesn't show this error, and how it's shared among the steps is unknown.", "A random 75 early fragments were searched again, about three times as hard and from another seed. In rev-vdW-DF2 that found a state over 0.1 eV lower (3% of a mean formation energy) in 6 of them, by at most 0.8 eV. The larger ones among them had had about 50 to 65 starts on PET-MAD, where later ones have 112."], "first_starts_that_became_something_else_on_PET-MAD": {"WCl2* + Cl*": 34, "WCl* + 2 Cl*": 3}, "adsorption_energy_eV": {"reaction": "WCl3(g) → WCl3*", "unpaired_electrons_in_the_gas": 3, "rev-vdW-DF2": -5.31, "r²SCAN+rVV10": -5.34, "optB88-vdW": -5.13, "RPBE": -3.88, "range": "1.46 eV, 30% of their mean size (0.21 eV without RPBE)", "signs": "agree"}, "formation_energy_eV": {"reaction": "W(solid) + 3 HCl(g) → WCl3* + 1.5 H2(g)", "rev-vdW-DF2": -3.34, "r²SCAN+rVV10": -3.62, "optB88-vdW": -3.47, "RPBE": -2.4, "range": "1.22 eV, 38% of their mean size (0.28 eV without RPBE)", "signs": "agree"}, "desorption": {"about": "Whole, by detailed balance with an ideal gas, assuming that every collision sticks with no barrier, on 15 sites a nm². It may react sooner. The adsorbate's atoms vibrate harmonically on a rigid slab, with imaginary modes and those under 50 cm⁻¹ raised to that, which understates the entropy of what is loosely bound.", "°C": [200, 300, 400], "rev-vdW-DF2_zero_point_change_on_adsorbing_eV": 0.02, "free_energy_of_adsorption_at_10_Pa_eV": {"rev-vdW-DF2": [-3.87, -3.59, -3.31], "r²SCAN+rVV10": [-3.9, -3.62, -3.34], "optB88-vdW": [-3.69, -3.41, -3.12], "RPBE": [-2.45, -2.16, -1.88]}, "log10_rate_constant_per_s": {"rev-vdW-DF2": [-37.6, -27.9, -21.2], "r²SCAN+rVV10": [-37.9, -28.2, -21.4], "optB88-vdW": [-35.7, -26.3, -19.8], "RPBE": [-22.4, -15.4, -10.5], "range": [15.5, 12.8, 10.9], "range_without_RPBE": [2.2, 1.9, 1.6]}}, "in_rev-vdW-DF2": {"bonded": "W to 5 Si and 2 W; Cl to 1 Si (×2)", "bonds_to_the_slab_Å": {"W1–Si(s)": [2.46, 2.5, 2.5, 2.51, 2.6], "W1–W(s)": [3.15, 3.17], "Cl2–Si(s)": [2.19], "Cl4–Si(s)": [2.19]}, "own_bonds_Å": {"W1–Cl2": 2.73, "W1–Cl3": 2.44, "W1–Cl4": 2.72}, "bader_charge_e": -1.37, "bader_charges_e": {"W1": 0.53, "Cl2": -0.66, "Cl3": -0.58, "Cl4": -0.66}, "work_function_eV": {"clean": 4.63, "with_it": 5.2}, "d_band_centre_of_the_bonded_atoms_when_clean_eV": -0.31, "largest_move_of_a_slab_atom_Å": 0.31, "wavenumbers_cm-1": "61 70 76 90 109 130 140 144 159 272 274 297", "poses_and_their_eV_above_it_on_the_structures_mesh": [["W to 5 Si and 2 W; Cl to 1 Si (×2)", 0.0], ["W to 5 Si and 2 W; Cl to 1 W; Cl to 1 Si", 0.96]], "structure_Å": "W1 0.00 0.00 0.68; Cl2 -2.14 0.61 2.26; Cl3 1.25 1.26 2.34; Cl4 0.62 -2.13 2.25; Si(s) -0.04 -0.03 -1.83; W(s) -0.83 2.42 -1.20; W(s) 2.41 -0.79 -1.20; Si(s) -1.64 -1.64 -0.50; Si(s) 1.55 1.57 -0.42; Si(s) -2.32 0.73 0.08; Si(s) 0.74 -2.33 0.07"}, "run_times": ["a search for a fragment's poses with the learned potential PET-MAD (88 atoms): 734 s on 16 vCPUs (AMD EPYC).", "relaxations with a learned potential, and not DFT (88 atoms): 26 s on one shared H100.", "rev-vdW-DF2 relaxation of a slab, 3 runs (84 to 88 atoms): 26 to 186 s each on 16 vCPUs (AMD EPYC).", "rev-vdW-DF2 single point on a slab, with a search for lower electronic states, 3 runs (84 to 88 atoms): 16 to 196 s each on 16 vCPUs (AMD EPYC).", "r²SCAN+rVV10 single point on a slab, with a search for lower electronic states, 2 runs (84 to 88 atoms): 82 to 124 s each on 16 vCPUs (AMD EPYC).", "optB88-vdW single point on a slab, with a search for lower electronic states, 2 runs (84 to 88 atoms): 29 to 48 s each on 16 vCPUs (AMD EPYC).", "RPBE single point on a slab, with a search for lower electronic states, 2 runs (84 to 88 atoms): 19 to 31 s each on 16 vCPUs (AMD EPYC).", "rev-vdW-DF2 force constants of an adsorbate by finite differences in the DFT code (88 atoms): 431 s on 16 vCPUs (AMD EPYC)."]}